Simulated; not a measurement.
{"formula": "BaSr3Ir2", "space_group": "C2/m", "property": "Mössbauer parameters", "of": {"nucleus": "193Ir"}, "method": {"name": "r²SCAN+rVV10", "program": "dft", "known_error": "These runs use the DFT code's usual PAW data, as the ground state did."}, "notes": ["The hyperfine field rests on the calculated magnetic order, leaves out its orbital and dipolar parts, which can be as large, and isn't given as a value. It has hardly been tested at this nucleus, and may be several times off.", "Spin–orbit coupling is left out, which can move the gradients at and beside Ir. In our tests it moved some heavy elements' by next to nothing, and Bi's in Bi₂Se₃ by over half.", "The gradients are those of the magnetic state, whose order, uneven filling of the orbitals or slight distortion can give a site a gradient or an asymmetry that the structure's symmetry forbids.", "Where the asymmetry is near 1, the signs and Vzz's axis say little."], "caution": "The crystal's structure or ground state is in some doubt; see the notes after the results.", "structure": {"cell": {"a": 18.538, "b": 4.526, "c": 12.311, "beta": 117.14}, "sites": [["Ba", "4i", 0.1583, 0, 0.2392], ["Sr", "4i", 0.1665, 0, 0.7474], ["Sr", "4i", 0.4104, 0, 0.5546], ["Sr", "4i", 0.4109, 0, 0.0685], ["Ir", "4i", 0.2396, 0, 0.0242], ["Ir", "4i", 0.2402, 0, 0.5249]], "relaxed_in": "r²SCAN+rVV10", "starting_structure": "a calculated one from the Alexandria database"}, "values": {"sites": {"Ir1": {"isomer_shift_mm_per_s": 2.41, "quadrupole_splitting_mm_per_s": -1.44, "Vzz_1e21_V_per_m2": -8.18, "asymmetry": 0.96, "Vzz_axis": "at 70° to its shortest bond (to Ir)", "contact_hyperfine_field_T": null}, "Ir2": {"isomer_shift_mm_per_s": 2.43, "quadrupole_splitting_mm_per_s": -1.3, "Vzz_1e21_V_per_m2": -7.69, "asymmetry": 0.77, "Vzz_axis": "at 70° to its shortest bond (to Ir)", "contact_hyperfine_field_T": null}}, "mean_isomer_shift_mm_per_s": 2.42}, "ground_state": {"method": "r²SCAN+rVV10", "program": "dft", "energy_above_hull_meV_per_atom": 36, "magnetic_order": "ferrimagnetic", "kind_of_order_is_decided_in_this_method": false}, "notes_on_the_results": {"notes": ["The parameters are for atoms at rest. Velocities are for the γ ray of 73 keV. The splitting has the sign of eQVzz, for the ground level's tabulated quadrupole moment Q of +751 mb (Stone, IAEA, INDC(NDS)-0833, 2021). A site's number counts its element's sites in the structure's order.", "At Ir1 the calculation gives a contact hyperfine field of −4.0 T, counted as positive along the crystal's net spin moment.", "At Ir2 the calculation gives a contact hyperfine field of +0.6 T, counted as positive along the crystal's net spin moment.", "The isomer shift is against Ir metal, from the density at the nucleus by a straight line that is fitted to the measured shifts of 7 sites. So few sites make the known error itself unsure, and five of them are complex ions, which we calculated in salts of our own choice.", "The remaining notes are on the crystal's structure and ground state.", "The magnetic order is undecided, since a rougher run with opposed spins, which are slight within the atomic spheres, ended near or below parallel spins and wasn't followed up. DFT often gives a metal weak moments that the real one lacks, so this one's may not be real."]}, "run_times": {"this_property": ["r²SCAN+rVV10 single point with electric field gradients (12 atoms, 432 k-points, spin-polarised): 2.9 min on 16 vCPUs (Intel Xeon).", "r²SCAN+rVV10 single point with electric field gradients on a coarser k-mesh as a check (12 atoms, 225 k-points, spin-polarised): 3.8 min on 16 vCPUs (Intel Xeon).", "Together these used 1.8 vCPU-hours."]}}